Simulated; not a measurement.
{"formula": "Sr2MgAg3Zn4", "space_group": "P-4m2", "property": "optical response and colour of a metal", "method": {"name": "r²SCAN", "program": "dft", "known_error": "In our tests on 21 metals, its reflectance near 633 nm missed the measured one by 4 percentage points in the median, but by 19 to 28 in copper, TiN and AuAl₂, and in an earlier test by 38 in VN."}, "notes": ["The spectrum is that of independent particles, without local fields or spin–orbit coupling. The free electrons' damping isn't calculated, but taken as 0.1 eV. The transitions between bands are smeared by 0.1 eV, and their lifetimes, which would smooth peaks and dips, are left out.", "A reflectance is a flat surface's at normal incidence, and the colour is that of its mirror reflection in daylight. They and ε are means over polarisations. The film is free-standing and has that mean ε, and the sunlight is AM1.5G. The sphere is far smaller than the wavelength, and a value for a range is a mean over photon energy.", "r²SCAN puts the filled d bands of Ag too high, so any transitions from them begin too low, in a true metal by some tenths of an eV.", "The lowest plasmon is taken as the first energy at which ε₁ rises through zero with an ε₂ under 2, or under 5 if that zero is sharp. The strongest peak of energy loss can lie far higher. Over 8 eV ε₁ often grazes zero, so the plasmon can be many eV wide, and another zero could have counted. Its energy hasn't been tested against measurement."], "values": {"unscreened_plasma_energy_of_free_electrons_eV": 5.31, "least_unscreened_plasma_energy_over_polarisations_eV": 4.24, "polarisation_of_plasmon_and_onset": "across c", "lowest_plasmon_eV": 9.27, "interband_onset_eV": null, "reflectance_percent": {"450 nm": 72, "550 nm": 79, "633 nm": 81, "650 nm": 81}, "permittivity_at_633_nm": {"ε1": -17, "ε2": 9.2}, "interband_ε2": {"0.5 eV": 85, "0.75 eV": 46, "1 eV": 33, "1.25 eV": 28, "1.5 eV": 19, "2 eV": 8.3, "3 eV": 3.8, "5 eV": 3.1}, "plasmonic_quality_−ε1/ε2_at_633_nm": 1.9, "colour_CIELAB": {"L*": 91, "a*": -1, "b*": 6, "C*": 6}, "sunlight_absorbed_by_an_opaque_piece_percent": 21, "daylight_through_a_10_nm_film_percent": 39, "width_of_hyperbolic_range_eV": 0.0, "absorption_of_a_small_sphere_in_water_um2_per_um3": {"400 to 700 nm": 28, "700 to 1350 nm": 2.8}, "mean_interband_ε2_from_800_to_2500_nm": 38}, "structure": {"cell": {"a": 4.342, "c": 11.691}, "sites": [["Sr", "2g", 0, 0.5, 0.2585], ["Mg", "1a", 0, 0, 0], ["Ag", "1b", 0.5, 0.5, 0], ["Ag", "2g", 0, 0.5, 0.63], ["Zn", "1c", 0.5, 0.5, 0.5], ["Zn", "1d", 0, 0, 0.5], ["Zn", "2g", 0, 0.5, 0.856]], "relaxed_in": "r²SCAN", "starting_structure": "a calculated one from the Alexandria database"}, "ground_state": {"method": "r²SCAN", "program": "dft", "energy_above_hull_meV_per_atom": 65, "magnetic_order": "none"}, "notes_on_the_results": {"notes": ["The free electrons' plasma energy is 5.31 eV (5.8 across c and 4.2 along c). The plasmon is given for light polarised across c, where the crystal conducts best. With the transitions between bands, the lowest plasmon lies at 9.27 eV, where that polarisation's ε₁ rises through zero and ε₂, with the free electrons' part, is 1.2.", "Up to 8 eV, the mean ε₂ of the transitions between bands has a local peak of 3.8 at 5.4 eV. For light polarised across c, the ε₂ of the transitions between bands is already over 1 at 0.3 eV, the lowest energy that is looked at, so no onset is given. A clear window, in which it stays under 1 just above the plasmon, is looked for only where the plasmon lies under 5 eV.", "At 633 nm, depending on the polarisation, it reflects 78% across c and 86% along c, a contrast of 8 points.", "Between 0.5 and 5 eV, a small sphere of it in water absorbs with its most prominent peak at 4.00 eV, where its cross-section for each volume is 136 μm² per μm³ and ε is −2.8 + 2.6i for the polarisation that absorbs most. The sphere's plasmon needs ε₁ near −3.5 and a small ε₂."]}, "run_times": {"this_property": ["r²SCAN single point with independent-particle optics (10 atoms, 294 k-points, 147-point k-mesh for the optics, 146 bands, k·p interpolation between the k-points): 89 s on 4 vCPUs (AMD EPYC)."]}}